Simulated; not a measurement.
{"formula": "TiO2", "space_group": "I4_1/amd", "property": "the phonon spectrum, its stability, and the vibrational entropy and zero-point energy", "method": {"name": "harmonic phonons, starting from the crystal as relaxed in r²SCAN", "program": "dft", "settings": {"functional": "PBEsol"}, "run_in": "PBEsol", "as_run": ["The crystal was first relaxed again in that method, from 11.40 to 11.31 Å³ per atom.", "The LO–TO splitting is from Born charges and ε∞ found by perturbation theory with PBEsol."], "by_quantity": ["standard entropy: PBEsol, harmonic, at 298 K, on the crystal relaxed again in that", "heat capacity: PBEsol, harmonic, at constant volume, at 298 K, on the crystal relaxed again in that", "highest phonon at Γ without LO–TO splitting: PBEsol, harmonic, on the crystal relaxed again in that"], "in_general": "Force constants come from frozen waves, after relaxing the crystal again if the functional is another, and the LO–TO splitting from Born charges. Anharmonicity is left out, so a structure that heat keeps stable can have imaginary modes. Soft modes depend strongly on the cell, and therefore on the functional. Nine in ten simple crystals' entropies lie within 6% of measured ones (76 tests; CRC Handbook; Robie and Hemingway, 1995). The DFT code gives the forces and Born charges. Our own scripts find the force constants and frequencies at the calculated wavevectors. phonopy interpolates between them, and the scripts sum over its modes."}, "notes": ["Harmonic phonons with PBEsol, by frozen waves at 10 distinct wavevectors, interpolated by phonopy from a superlattice that is at least 10 Å across. The crystal was first relaxed again in that method, from 11.40 to 11.31 Å³ per atom. The LO–TO splitting is from Born charges and ε∞ found by perturbation theory with PBEsol.", "Dispersion: every mode's frequency in cm⁻¹ along three lines from Γ, in the reciprocal axes of the conventional cell, up to the wave that doubles the primitive cell. A point with * is interpolated. At ζ = 0 the modes have the field of a long wave along that line."], "structure": {"origin_choice": 2, "cell": {"a": 3.778, "c": 9.583}, "sites": [["Ti", "4a", 0, 0.75, 0.125], ["O", "8e", 0, 0.25, 0.0823]], "relaxed_in": "r²SCAN", "starting_structure": "a measured one from the Crystallography Open Database"}, "values": {"has_no_imaginary_phonon_by_PBEsol": true, "lowest_optical_phonon_at_Γ_(negative_if_imaginary)_by_PBEsol_in_cm⁻¹": 134, "highest_phonon_at_Γ_without_the_LO_shift_by_PBEsol_in_cm⁻¹": 618, "lowest_phonon_among_the_waves_that_double_the_cell_(negative_if_imaginary)_by_PBEsol_in_cm⁻¹": 69, "most_imaginary_phonon_(negative_or_0_if_there_is_none)_by_PBEsol_in_cm⁻¹": 0, "top_of_the_phonon_spectrum_by_PBEsol_in_cm⁻¹": 846, "mean_phonon_frequency_by_PBEsol_in_cm⁻¹": 379, "ratio_of_the_lowest_phonon_gap's_upper_edge_to_its_lower_(1_if_there_is_no_gap)_by_PBEsol": 1, "zero-point_energy_by_PBEsol_in_meV_per_atom": 70.5, "vibrational_entropy_at_298_K_by_PBEsol_in_J/(K·mol_of_atoms)": 17.4, "harmonic_heat_capacity_at_298_K_by_PBEsol_in_J/(K·mol_of_atoms)": 18.6}, "notes_on_the_results": {"notes": ["Structure in PBEsol: {\"group\": \"I4_1/amd\", \"origin\": 2, \"cell\": {\"a\": 3.77, \"c\": 9.553}, \"sites\": [[\"Ti\", \"4a\", 0, 0.75, 0.125], [\"O\", \"8e\", 0, 0.25, 0.0825]]} Neighbours: Ti has 6 O (4 at 1.93 and 2 at 1.98 Å) [TiO₆ octahedron, angles 78 to 102°]. O has 3 Ti (2 at 1.93 and 1 at 1.98 Å). The shortest Ti–Ti distance is 3.04 Å.", "Stability: no mode is imaginary at the wavevectors that were calculated, and the interpolation finds none between them, though it can miss a weak instability to a uniform strain.", "At Γ the optical modes are at 134 (×2), 169 (×2), 228 (×2), 328, 373, 418 (×2), 490, 512, 537 and 618 (×2) cm⁻¹. That is without the field of a longitudinal wave, with which the highest is 841 cm⁻¹. The whole spectrum's top is 846 cm⁻¹.", "On the zone's boundary, where a wave doubles the cell, the lowest mode at each point is 69 cm⁻¹ at q = (0, 0, 1), 102 cm⁻¹ at q = (1/2, 0, 1/2) and 116 cm⁻¹ at q = (1/2, 1/2, 0). The softest has 70% of its kinetic energy on Ti and 30% on O, and moves the atoms mostly perpendicular to c. Ti moves furthest. Here q is in the reciprocal axes of the conventional cell.", "The spectrum has no gap wider than 6 cm⁻¹.", "The mean frequency is 379 cm⁻¹. By element it is 288 for Ti and 424 for O. At 298 K the root-mean-square displacement along one axis, averaged over all directions, is 0.072 Å for Ti and 0.085 Å for O.", "The zero-point energy is 70.5 meV per atom, and the vibrational free energy, with it, is 48 meV per atom at 298 K, −32 at 600 K and −193 at 1000 K. At 298 K the entropy is 17.4 and the heat capacity at constant volume 18.6 J/(K·mol of atoms), which is 75% of 3R. These leave out anharmonicity and thermal expansion.", "Along (ζ, 0, 0), ζ = 0: 0 (×3), 134 (×2), 169 (×2), 228, 328, 339, 373, 418, 490, 512, 537, 618 (×2), 841; ζ = 1/4*: 87, 98, 144, 173, 174, 219, 244, 255, 305, 366, 408, 422, 444, 482, 510, 620, 707, 842; ζ = 1/2: 102, 139, 147, 185, 227, 268, 272, 290, 321, 380, 388, 419, 472, 492, 517, 612, 747, 794; ζ = 3/4*: 101, 119, 167, 176, 195, 212, 273, 274, 302, 305, 397, 425, 467, 474, 501, 620, 724, 762; ζ = 1: 69 (×2), 146 (×2), 153 (×2), 238 (×2), 265 (×2), 392 (×2), 484 (×2), 620 (×2), 642 (×2).", "Along (ζ, ζ, 0), ζ = 0: as above; ζ = 1/8*: 63, 72, 138, 157, 178, 193, 207, 239, 341, 348, 392, 421, 466, 493, 509, 619, 688, 838; ζ = 1/4: 121, 126, 143, 225, 226, 250, 277, 287, 369, 387, 402, 416, 446, 501, 517, 619, 759, 828; ζ = 3/8*: 119, 141, 168, 185, 272, 320, 333, 352, 387, 387, 405, 452, 485, 486, 562, 613, 796, 816; ζ = 1/2: 116 (×2), 177 (×2), 334 (×2), 347 (×2), 384 (×2), 450 (×2), 491 (×2), 595 (×2), 808 (×2).", "Along (0, 0, ζ), ζ = 0: 0 (×3), 134 (×2), 169 (×2), 228 (×2), 373, 418 (×2), 490, 512, 537, 618 (×2), 709; ζ = 1/4*: 29 (×2), 61, 135 (×2), 167 (×2), 232 (×2), 362, 415 (×2), 484, 510, 551, 618 (×2), 704; ζ = 1/2: 52 (×2), 122, 138 (×2), 162 (×2), 245 (×2), 333, 406 (×2), 478, 503, 579, 619 (×2), 691; ζ = 3/4*: 65 (×2), 142 (×2), 156 (×2), 182, 259 (×2), 290, 397 (×2), 478, 493, 611, 619 (×2), 669; ζ = 1: 69 (×2), 146 (×2), 153 (×2), 238 (×2), 265 (×2), 392 (×2), 484 (×2), 620 (×2), 642 (×2)."]}, "run_times": {"this_calculation": ["PBEsol single point, 19 runs: from 5 s (6 atoms, 147 k-points) to 25 s (12 atoms, 256 k-points) on 4 vCPUs, summing to 4.2 min.", "PBEsol single point, 19 runs (24 atoms, 128 k-points): 10 to 33 s each on 16 vCPUs, summing to 5.3 min.", "PBEsol relaxation (6 atoms, 147 k-points, 6 steps): 7 s on 4 vCPUs (AMD EPYC).", "PBEsol single point with band energies, 2 runs (6 atoms, 147 k-points): 3 s (bands at 16 k-points) and 4 s (bands at 100 k-points) on 4 vCPUs (AMD EPYC).", "PBEsol DFPT permittivity and Born charges with their ground state (6 atoms, 200 k-points, further k-points of its own for the field's response): 7 s on 4 vCPUs (Intel Xeon).", "phonopy, phonon spectrum and thermal properties from given force constants (6 atoms): 2 s on 4 vCPUs (Intel Xeon).", "phonopy, phonon dispersion from given force constants (6 atoms): 1 s on 4 vCPUs (Intel Xeon).", "Together these used 1.7 vCPU-hours."]}}